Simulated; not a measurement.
{"film": "amorphous Ga–Zn oxide (Ga:Zn = 1:2)", "defect": "two H in an oxygen vacancy", "series": "Pairs of H in oxygen vacancies in amorphous Ga–Zn oxide (Ga:Zn = 1:2), from site to site", "method": "Plane-wave PAW DFT in our DFT code, at the one k-point (¼, ¼, ¼) and at the film's own fixed lattice. r²SCAN found the structures, with the middle of a smooth cutoff at 330 eV in the searches and then at 540 eV. HSE06, DD-PBE0 and HISS are single points at those structures, at 510 eV. DD-PBE0 has 1/ε∞ = 0.302 of exact exchange, by the film's calculated ε∞, and HISS is a double range-separated hybrid. An even number of electrons was relaxed without spin, and then tested for a lower magnetic state in r²SCAN, but in the hybrids only at saddles with a narrow gap. \"HSE06, relaxed\" is no single point, but has each structure converged again in HSE06. At each charge DFT relaxed starting structures about the site, and for a full shell that stayed there a learned potential proposed more. The lowest form at the site was taken, which needn't be the lowest in the cell. Where hops were searched, it then settled, step by step, into any lower minimum that it reaches with its electrons kept, either over less than 0.2 eV or, if that minimum is no hop away, by a way no higher than its lowest hop. Values are for the settled form unless they say otherwise. At charge 0 only forms with both H on metals were searched, and others may lie lower. At +2, which was searched less widely, the pair is H₂, or one H on metal with a hydroxyl near it. A formation energy has the Fermi level at the conduction edge, counts O from ½O₂ and H from ½H₂ at rest, and has Kumagai and Oba's correction for a charge's images. A level (q/q′) is the Fermi level at which those charges tie. Levels are counted from the same method's conduction edge in the perfect cell, with its atoms at rest, so a negative one is in the gap and a positive one in the band. That edge is at Γ, from a 2×2×2 mesh. Electrons that spread over more than a quarter of the atoms are the band's, and give no value. Atoms' shares and charges, lengths and harmonic wavenumbers are r²SCAN's. A free energy adds the ideal gas and three modes for each atom that comes or goes, and no other change in the film's vibrations or edges. To see whether the glass itself had relaxed, each full shell's form was undone, with any missing O put back in the best of up to 25 holes. A form one hop away wasn't, and may include such a gain. It's the end of one of the lowest few hops, and others may end lower. In, Ga and Zn count as bonded to O within 2.65, 2.35 and 2.5 Å, and to H within 2.45, 2.2 and 2.25. A bond to O is broken or made if it passes that by 0.15 Å on both sides. Coordinates are in Å from the O, the vacant site, the H or the middle of two H.", "film's_making": "The film is modelled by 7 cubic, periodic and stoichiometric cells of 156 atoms, with no surface and no hydrogen of their own. A learned potential cooled each from a melt, at 30 K/ps from 1,900 to 700 K, at no pressure. Most compositions were cooled more slowly, but those like this one then tend to crystallise. 1 more of this film's cells was dropped for beginning to crystallise. r²SCAN relaxed the cells to zero pressure, though a cube keeps a shear stress of about 1 GPa, and aged them: it put a vacancy (neutral, and +2) or a proton at each O, or a hydride beside each metal atom, relaxed, undid that and relaxed again, and kept any form that was over 0.04 eV lower with no O–O or metal–metal bond. A wider search can still find lower ones. A sputtered or ALD film isn't made so, and its structure may differ.", "known_errors": "At 34 sites r²SCAN's search was repeated with twice the effort and another seed. Of their 60 forms, 49 kept their energy within 0.05 eV. Seven came out lower, by up to 0.4 eV (about 30% of r²SCAN's gap), and four higher, by up to 0.75. Forms in five compositions were relaxed again in cells eight times as large, in r²SCAN at the lower cutoff and with no new search. Some bare vacancies then gave their electrons to the band, and fell by 0.4 to 1.5 eV (30% of r²SCAN's gap or more), so the small cell can hold forms that a film wouldn't. They were all three neutral ones whose filled level lay within 0.3 eV of the conduction edge, three of 13 from there to 0.7, and seven of nine at +1 within 0.6, but none of 13 deeper forms. With electrons kept at the defect, 39 levels moved by 0.05 eV (root mean square; 4% of that gap), and 81 formation energies by 0.06, but 20 others, in which more than five atoms move over 0.5 Å, by 0.18 (15%). At the same structures, 16 r²SCAN levels differed in VASP by 0.04 eV, and 40 formation energies by 0.07 (root mean squares; 3 and 5% of the gap). From each method's conduction edge, 29 levels lay on average 0.57 eV higher in r²SCAN than in the RPA with G₀W₀'s edge, and 0.40 higher in HSE06 (19 and 14% of G₀W₀'s gap). DD-PBE0's and HISS's differed from the RPA's by 2 and 5% of it (root mean squares), though their gaps are 17% wider.", "lab_check": "We found no measured thermodynamic level or formation energy of this defect in an amorphous film, so those and their trends with composition are unchecked. HSE06's gap of amorphous InGaZnO₄ is 21% under measured ones, and DD-PBE0's and HISS's are 8 to 9% over.", "cell": {"atoms": "Ga24 Zn48 O84", "side_Å": 12.56, "film's_density_g/cm³": 5.14}, "site": "cell 1, site 123 (GaZn3), an O that was chosen at random, apart from its cell's others", "that_O_in_the_perfect_film": {"its_metals_(and_how_many_O_each_has)": "Ga at 1.89 Å (5 O), Zn at 1.96 Å (4 O), Zn at 2.01 Å (4 O), Zn at 2.02 Å (4 O)", "Bader_charge_e": -1.3, "electron's_potential_energy_over_the_mean_at_O_eV": 0.22, "atoms_within_3.5_Å_xyz": "O 0.00 0.00 0.00; Ga 0.41 -1.44 1.16; Zn -1.31 -0.32 -1.43; Zn -0.65 1.17 1.50; Zn 1.82 0.85 0.24; O -1.22 -0.56 2.21; O 2.22 -0.71 1.30; O -0.17 -0.01 -2.90; O 0.85 -2.80 -0.10; O 0.95 2.18 1.86; O -3.03 -0.09 -0.58; O 2.18 1.96 -1.19; Zn 1.08 1.38 -2.75; Zn -2.99 -1.13 1.13; O -2.35 2.09 1.48"}, "cell's_gap_eV": {"r²SCAN": 1.54, "HSE06": 2.8, "DD-PBE0": 4.03, "HISS": 3.71, "HSE06, relaxed": 2.83}, "calculated_static_permittivity_in_the_correction": 10.6, "charges": [{"charge": "+2", "starting_structures": "31, of which 2 went to another place or bonding", "hydrogen_is": "one H on metal and a hydroxyl", "hydrogen": [{"nearest_O_Å": 2.401, "its_metals": "Zn at 1.83 Å (3 O), Ga at 1.85 Å (4 O), Zn at 1.87 Å (3 O)", "other_H_Å": 3.153, "Bader_charge_e": -0.49}, {"nearest_O_Å": 0.971, "next_O_Å": 2.26, "between_those_O_Å": 3.16, "nearest_O's_metals": "Zn at 2.02 Å (4 O), Zn at 2.05 Å (5 O)", "other_H_Å": 3.153, "Bader_charge_e": 0.58}], "from_the_chosen_site_Å": 1.29, "film's_change": {"furthest_move": "Zn by 1.41 Å", "move_over_0.5_Å": "4 Zn and 1 O", "bonds_broken": "4 Zn–O", "bonds_made": "3 Zn–O"}, "atoms_within_3.5_Å_xyz": "H -0.34 -0.96 -1.20; H 0.34 0.96 1.21; O -0.86 -0.96 1.14; Zn -1.79 -0.17 -0.34; Ga 0.34 -2.07 0.10; O 0.60 1.84 0.88; O 2.10 -1.36 0.13; Zn 2.60 -0.04 -1.10; O -2.58 1.40 0.33; Zn -1.42 2.88 -0.16; Zn -1.33 -1.42 -2.67; O 2.09 1.26 -2.29; Ga -1.69 -1.19 2.80", "H's_wavenumbers_cm⁻¹": [3656, 1269, 1006, 827, 750, 710], "formation_energy_eV": {"r²SCAN": 2.8, "HSE06": 3.19, "DD-PBE0": 4.2, "HISS": 4.06, "HSE06, relaxed": 3.21}, "of_which_the_images'_correction_in_r²SCAN_eV": 0.5, "to_add_for_a_free_energy_eV": {"for its O, against 0.2 bar of O₂": {"100 °C": -0.4}, "for its H, against 0.05 bar of H₂": {"100 °C": 0.74}, "note": "Those two gases can't be in equilibrium together. In H₂, water sets a far lower potential for O, which wasn't calculated."}}, {"charge": "+1", "starting_structures": "2, of which 2 gave electrons to the conduction band", "no_form": "r²SCAN found none here, and the hybrids weren't tried."}, {"charge": "0", "starting_structures": "39", "hydrogen_is": "two H on metals", "hydrogen": [{"nearest_O_Å": 2.676, "its_metals": "Zn at 1.71 Å (3 O), Zn at 1.72 Å (2 O)", "other_H_Å": 2.589, "Bader_charge_e": -0.45}, {"nearest_O_Å": 2.42, "its_metals": "Ga at 1.62 Å (4 O), Zn at 1.69 Å (2 O)", "other_H_Å": 2.589, "Bader_charge_e": -0.45}], "from_the_chosen_site_Å": 0.61, "film's_change": {"furthest_move": "Zn by 1.09 Å", "move_over_0.5_Å": "4 Zn and 1 O", "bonds_broken": "3 Zn–O", "bonds_made": "4 Zn–O"}, "atoms_within_3.5_Å_xyz": "Zn -0.69 -0.09 -0.86; H -0.05 1.29 -0.07; H 0.05 -1.29 0.07; Zn -0.01 1.07 1.62; Ga 0.91 -1.77 1.36; O 0.34 -0.22 -2.47; O -0.21 -0.62 2.49; O -2.59 -0.26 -0.34; Zn 1.57 1.18 -2.35; O 2.67 -0.98 1.44; O -1.88 1.82 1.80; O 2.70 1.73 -0.84; Zn -2.86 -1.65 1.00; Zn 3.38 0.53 0.45", "H's_wavenumbers_cm⁻¹": [1924, 1364, 1105, 886, 631, 494], "formation_energy_eV": {"r²SCAN": 3.6, "HSE06": 3.59, "DD-PBE0": 3.63, "HISS": 3.87, "HSE06, relaxed": 3.58}, "to_add_for_a_free_energy_eV": {"for its O, against 0.2 bar of O₂": {"100 °C": -0.4}, "for its H, against 0.05 bar of H₂": {"100 °C": 0.63}, "note": "Those two gases can't be in equilibrium together. In H₂, water sets a far lower potential for O, which wasn't calculated."}}], "level_(+2/0)_from_the_conduction_edge_eV": {"r²SCAN": 0.4, "HSE06": 0.2, "DD-PBE0": -0.29, "HISS": -0.1, "HSE06, relaxed": 0.19}, "stable_charge_at_the_conduction_edge,_before_any_hop": {"r²SCAN": "+2", "HSE06": "+2", "DD-PBE0": "0", "HISS": "0", "HSE06, relaxed": "+2"}, "those_methods_agree_on_it": false, "formation_energy_of_this_site's_vacancy_with_no_H,_before_any_settling_elsewhere,_by_charge_eV": {"+2": {"r²SCAN": 3.52, "HSE06": 3.9, "DD-PBE0": 4.95, "HISS": 4.86, "HSE06, relaxed": 3.92}, "0": {"r²SCAN": 3.75, "HSE06": 3.58, "DD-PBE0": 3.67, "HISS": 3.96, "HSE06, relaxed": 3.57}}, "energy_of_filling_it_from_H₂,_for_each_H,_with_electrons_at_the_conduction_edge_eV": {"from charge 0 to 0": {"r²SCAN": -0.07, "HSE06": 0.0, "DD-PBE0": -0.02, "HISS": -0.05, "HSE06, relaxed": 0.0}, "from charge +2 to 0": {"r²SCAN": 0.04, "HSE06": -0.16, "DD-PBE0": -0.66, "HISS": -0.5, "HSE06, relaxed": -0.17}}, "note_on_the_runs": "A run of rough relaxations has up to four, with the time of all and the steps of the longest.", "run_times": ["rough r²SCAN relaxations of a search, in our DFT code, 41 runs (156 to 157 atoms): 112 to 1,081 s each on 4 vCPUs (AMD EPYC, Intel Xeon).", "relaxations with a learned potential, and not DFT, 2 runs (157 atoms): 5 to 7 s each on one shared H100.", "r²SCAN relaxation and single point, in our DFT code, 2 runs (157 atoms): 137 to 206 s each on 8 vCPUs (AMD EPYC, Intel Xeon).", "single points in HSE06, DD-PBE0, HISS, with the search for lower states, in our DFT code, 2 runs (157 atoms): 47 to 48 s each on one H100.", "HSE06 relaxation and single point, in our DFT code, 2 runs (157 atoms): 24 to 31 s each on one H100.", "r²SCAN force constants by finite differences, in our DFT code, 3 runs (156 to 157 atoms): 247 to 775 s each on 8 vCPUs (AMD EPYC, Intel Xeon).", "the molecule O₂ in each method, in our DFT code (2 atoms): 43 s on one H200.", "the molecule H₂ in each method, in our DFT code (2 atoms): 42 s on one H200.", "rough r²SCAN relaxations of a search, in our DFT code (156 atoms): 7 s on one H200.", "r²SCAN relaxation and single point, in our DFT code (156 atoms): 11 s on one H200.", "single points in HSE06, DD-PBE0, HISS, with the search for lower states, in our DFT code (156 atoms): 33 s on one H200.", "HSE06 relaxation and single point, in our DFT code (156 atoms): 18 s on one H200.", "single points in r²SCAN, HSE06, DD-PBE0, HISS, with the search for lower states, in our DFT code (156 atoms): 92 s on one H200.", "single points in HSE06, with the search for lower states, in our DFT code (156 atoms): 30 s on one H200."]}